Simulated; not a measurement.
{"material": "amorphous SiO₂ on monolayer MoSe₂", "family": "amorphous insulators on monolayer channels", "design": {"channel": "MoSe2", "host": "Si", "guest": null, "share": 0.1, "nitrogen": 0}, "what": "one periodic stack of amorphous SiO₂ and monolayer MoSe₂, with two interfaces", "formula": "Mo12H8O96Se24Si46", "method": "A stack is periodic, with one perfect trigonal prismatic sheet of 12 formula units between the two faces of a film of the insulator. The film was melted and quenched alone by the learned potential PET-MAD, with every mass set to 25 u, and four hydrogens on each face, which extra anions balance (two H₂O in an oxide). Restraints kept it within 21 Å, the anions apart, and each hydrogen on an anion near its face. That potential, with D3's dispersion, laid the sheet on the film and set the stack's height. Then r²SCAN+rVV10 relaxed its atoms for up to about eight steps at Γ, and r²SCAN at one other k-point lined up the sheet and the film's middle by the potentials at their atoms. The insulator's edges are medians over 6 cells of the glass alone, which PET-MAD quenched and r²SCAN relaxed. They are from PBE0 with 1/ε∞ of exact exchange, in one snapshot of PET-MAD's zero-point and 300 K vibrations. The sheet is cut from the 2H crystal, as r²SCAN+rVV10 relaxes that. Its edges are the free sheet's in HSE06, each moved as spin–orbit coupling moves r²SCAN's. The code is our DFT code, but for the crystal, the spin–orbit shifts and the glass's ε∞, which are VASP's.", "check_against_measurements": {"summary": "This method failed its check, against 20 barriers for holes by photoemission on MoS₂ and WS₂ of one or more layers. A change of insulator was 1.31 eV off (root mean square), where 0.5 was allowed and predicting no change gives 1.28. The values were 1.0 eV off, and the worst, one each of TiO₂ and ZnO, 2.5 eV. Three changes of channel on silica were 0.95 eV off, against 0.57. Six conduction edges by internal photoemission were from 0.4 eV too low to 1.4 eV too high. These figures are from before hydrogen was tethered to the anions in the melt. The channel's gap, which the barrier for electrons subtracts, is unchecked, as are the density, the permittivity and the bonds.", "properties": {}}, "caveats": ["The barriers rest on the dipoles of the film's faces, which the potential and the assumed amount of hydrogen set, and the standard errors leave that out. The potential feels no long-range field, and nothing keeps a film unpolarised. So a stack's barriers are for the film's middle, between faces whose own can differ by 2 eV. An insulator that is grown on a sheet may meet it quite differently, and its screening of the sheet's gap isn't included.", "A stack has a gap if r²SCAN gives it over 0.3 eV at its one k-point. The others are averaged in, and the mean is unsound if they are the majority.", "By our own rule, a cell is partly crystallised if its cations' strongest Bragg peak is over half a perfect crystal's. Glassy ones have 0.15 to 0.4 of it, and some lie between.", "The hybrid's gaps of these glasses can miss those of real films by about 2 eV either way. Silica's is 9.9 eV against a measured 8.9 (Afanas'ev and Stesmans, 2000).", "The quick quench leaves defects in some films, such as molecules of water, or silicon with under four anions."], "this_stack": {"electron_barrier_ev": 2.887, "hole_barrier_ev": 5.143, "r2scan_gap_at_one_k_point_ev": 2.004}, "mean_of_all_stacks": {"electron_barrier_ev": 2.785, "hole_barrier_ev": 5.245, "percent_with_a_gap": 93.75}, "partly_crystallised": false, "strongest_bragg_peak_of_the_cations": 0.203, "closest_pair_across_without_hydrogen": {"atoms": "Se–O", "angstrom": 3.04}, "hydrogens_on_no_anion": 0, "oxygens_with_two_or_more_hydrogens": 1, "silicons_with_under_four_anions": 0, "quench_ps": 13.8, "structure_from_learned_potential": {"lattice_angstrom": [[11.46, 0.0, 0.0], [-5.73, 9.924, 0.0], [0.0, 0.0, 29.019]], "sites_fractional": [["Mo", 0.1782, 0.6537, 0.0561], ["Se", 0.8478, 0.3208, 0.0005], ["Se", 0.8448, 0.32, 0.1136], ["Mo", 0.3448, 0.9869, 0.0552], ["Se", 0.0108, 0.653, 0.9992], ["Se", 0.012, 0.6546, 0.1132], ["Mo", 0.178, 0.1539, 0.0558], ["Se", 0.8451, 0.8212, 0.9992], ["Se", 0.8454, 0.8209, 0.1133], ["Mo", 0.3452, 0.4884, 0.0558], ["Se", 0.0113, 0.1544, 0.9993], ["Se", 0.0124, 0.1532, 0.1137], ["Mo", 0.5121, 0.821, 0.0558], ["Se", 0.1774, 0.4865, 0.9995], ["Se", 0.1798, 0.4885, 0.1134], ["Mo", 0.5116, 0.3203, 0.0556], ["Se", 0.1768, 0.9866, 0.9986], ["Se", 0.1791, 0.9878, 0.1128], ["Mo", 0.6788, 0.6548, 0.0562], ["Se", 0.345, 0.3213, 0.9987], ["Se", 0.3447, 0.3213, 0.1122], ["Mo", 0.8453, 0.9874, 0.0564], ["Se", 0.5126, 0.6545, 0.9988], ["Se", 0.5116, 0.6547, 0.1129], ["Mo", 0.6791, 0.1534, 0.056], ["Se", 0.3447, 0.8194, 0.9987], ["Se", 0.3453, 0.8216, 0.1126], ["Mo", 0.8455, 0.4871, 0.0565], ["Se", 0.5128, 0.1543, 0.9983], ["Se", 0.5114, 0.1527, 0.1119], ["Mo", 0.0114, 0.8205, 0.0561], ["Se", 0.6794, 0.4878, 0.9993], ["Se", 0.6774, 0.4867, 0.113], ["Mo", 0.0129, 0.3206, 0.0571], ["Se", 0.6795, 0.9873, 0.999], ["Se", 0.6781, 0.987, 0.1132], ["O", 0.1338, 0.1629, 0.5464], ["O", 0.0759, 0.7009, 0.4666], ["Si", 0.4357, 0.8633, 0.3337], ["Si", 0.6091, 0.3378, 0.3258], ["O", 0.9112, 0.5514, 0.5832], ["Si", 0.6722, 0.4272, 0.7834], ["O", 0.5323, 0.8134, 0.8252], ["Si", 0.3028, 0.9517, 0.3089], ["O", 0.5801, 0.9807, 0.3152], ["O", 0.4108, 0.5426, 0.8483], ["O", 0.5175, 0.3395, 0.668], ["Si", 0.4174, 0.8295, 0.4716], ["O", 0.0229, 0.9827, 0.2416], ["Si", 0.1083, 0.7689, 0.6838], ["O", 0.4032, 0.3114, 0.4376], ["O", 0.9367, 0.2012, 0.7692], ["O", 0.1476, 0.4338, 0.5415], ["Si", 0.9158, 0.0311, 0.6615], ["O", 0.127, 0.5552, 0.6159], ["Si", 0.7592, 0.5182, 0.4014], ["Si", 0.7462, 0.709, 0.654], ["O", 0.6374, 0.7985, 0.5745], ["Si", 0.5356, 0.9402, 0.7979], ["O", 0.7125, 0.0849, 0.6172], ["Si", 0.5051, 0.2665, 0.4184], ["O", 0.6887, 0.1385, 0.3905], ["O", 0.0773, 0.7641, 0.6292], ["O", 0.4216, 0.872, 0.7582], ["O", 0.8363, 0.9344, 0.7698], ["O", 0.7183, 0.1947, 0.4806], ["O", 0.2568, 0.189, 0.268], ["Si", 0.6162, 0.1047, 0.4407], ["O", 0.5148, 0.9462, 0.6754], ["O", 0.6879, 0.2558, 0.3144], ["O", 0.9092, 0.5437, 0.4051], ["O", 0.428, 0.2299, 0.2017], ["O", 0.7578, 0.8661, 0.2673], ["O", 0.336, 0.7148, 0.4334], ["Si", 0.833, 0.3959, 0.852], ["O", 0.7123, 0.5716, 0.8077], ["O", 0.4901, 0.1323, 0.441], ["Si", 0.7727, 0.549, 0.5719], ["O", 0.3115, 0.3803, 0.5049], ["O", 0.9404, 0.1151, 0.6136], ["O", 0.819, 0.0576, 0.6957], ["O", 0.709, 0.488, 0.3475], ["O", 0.9196, 0.9114, 0.5487], ["Si", 0.4211, 0.4427, 0.4648], ["O", 0.5099, 0.0305, 0.8347], ["O", 0.9598, 0.233, 0.4769], ["O", 0.7255, 0.787, 0.4913], ["O", 0.5324, 0.345, 0.2799], ["O", 0.4658, 0.7543, 0.3585], ["O", 0.9204, 0.0928, 0.3979], ["O", 0.9633, 0.0836, 0.8407], ["O", 0.5247, 0.3534, 0.7599], ["O", 0.0349, 0.0513, 0.4686], ["Si", 0.2477, 0.4946, 0.8415], ["Si", 0.1682, 0.8121, 0.5053], ["O", 0.0584, 0.0848, 0.6874], ["O", 0.5601, 0.5205, 0.4925], ["Si", 0.5559, 0.0237, 0.6267], ["O", 0.1571, 0.7252, 0.5505], ["Si", 0.8402, 0.5239, 0.6977], ["O", 0.7967, 0.6366, 0.6901], ["O", 0.7686, 0.3999, 0.6605], ["O", 0.0032, 0.6157, 0.7016], ["O", 0.3697, 0.9476, 0.3597], ["O", 0.4363, 0.5578, 0.4278], ["Si", 0.8685, 0.2869, 0.5009], ["O", 0.1802, 0.5227, 0.8862], ["Si", 0.0675, 0.6475, 0.5948], ["Si", 0.2252, 0.5116, 0.5901], ["Si", 0.6918, 0.1261, 0.335], ["O", 0.6918, 0.332, 0.8217], ["Si", 0.3995, 0.8226, 0.7053], ["O", 0.5427, 0.1585, 0.6264], ["O", 0.7524, 0.6395, 0.4282], ["Si", 0.8416, 0.6577, 0.842], ["Si", 0.0576, 0.0152, 0.521], ["O", 0.7818, 0.0239, 0.5366], ["O", 0.7871, 0.4522, 0.7466], ["Si", 0.4868, 0.7806, 0.5678], ["O", 0.2879, 0.6032, 0.7987], ["Si", 0.2064, 0.3267, 0.547], ["O", 0.49, 0.2526, 0.3629], ["O", 0.3906, 0.4411, 0.7092], ["O", 0.0467, 0.1042, 0.3218], ["Si", 0.119, 0.0554, 0.285], ["O", 0.6487, 0.3979, 0.5846], ["O", 0.1518, 0.2951, 0.4206], ["O", 0.7937, 0.6055, 0.5193], ["O", 0.257, 0.7951, 0.6884], ["Si", 0.6204, 0.3211, 0.6345], ["O", 0.0973, 0.0344, 0.7765], ["Si", 0.957, 0.9636, 0.8058], ["Si", 0.8149, 0.0568, 0.7508], ["O", 0.6591, 0.3826, 0.4295], ["O", 0.9273, 0.818, 0.827], ["Si", 0.3804, 0.6377, 0.3971], ["Si", 0.4777, 0.6052, 0.7097], ["O", 0.8719, 0.2681, 0.5565], ["Si", 0.7645, 0.8745, 0.5384], ["O", 0.374, 0.6438, 0.5913], ["Si", 0.0166, 0.1643, 0.4422], ["O", 0.7492, 0.652, 0.6034], ["O", 0.3218, 0.8222, 0.2919], ["O", 0.7883, 0.3857, 0.9059], ["O", 0.2999, 0.1713, 0.7187], ["O", 0.3228, 0.887, 0.4886], ["O", 0.5292, 0.6465, 0.7628], ["Si", 0.0008, 0.5471, 0.4482], ["O", 0.8234, 0.1201, 0.3174], ["Si", 0.131, 0.406, 0.3913], ["O", 0.5562, 0.9467, 0.4499], ["O", 0.844, 0.8702, 0.6528], ["Si", 0.7098, 0.6403, 0.4819], ["O", 0.4559, 0.7633, 0.5134], ["O", 0.0892, 0.4876, 0.4262], ["O", 0.9167, 0.4424, 0.4893], ["Si", 0.4049, 0.2121, 0.2569], ["Si", 0.9575, 0.1579, 0.3463], ["Si", 0.4297, 0.3226, 0.7138], ["O", 0.7965, 0.6634, 0.8947], ["O", 0.1626, 0.9527, 0.3102], ["O", 0.4773, 0.9097, 0.587], ["O", 0.4043, 0.0791, 0.2766], ["Si", 0.9866, 0.2324, 0.8224], ["O", 0.9132, 0.5604, 0.8421], ["Si", 0.4516, 0.6584, 0.8073], ["O", 0.2539, 0.3843, 0.6005], ["O", 0.3932, 0.6795, 0.6982], ["O", 0.5973, 0.6667, 0.672], ["O", 0.0274, 0.3206, 0.3508], ["O", 0.1362, 0.9318, 0.5162], ["Si", 0.1444, 0.0475, 0.7227], ["O", 0.1102, 0.896, 0.7086], ["O", 0.1462, 0.3395, 0.8278], ["O", 0.6762, 0.0359, 0.7715], ["Si", 0.8302, 0.1258, 0.5809], ["O", 0.9069, 0.3061, 0.845], ["O", 0.2643, 0.5201, 0.3664], ["H", 0.9258, 0.9338, 0.2482], ["H", 0.5192, 0.2906, 0.1923], ["H", 0.7211, 0.7916, 0.2885], ["H", 0.7434, 0.9339, 0.2819], ["H", 0.2251, 0.6134, 0.8978], ["H", 0.7596, 0.5788, 0.9109], ["H", 0.5555, 0.126, 0.828], ["H", 0.7375, 0.2961, 0.9183]]}, "structure_after_r2scan": {"lattice_angstrom": [[11.46, 0.0, 0.0], [-5.73, 9.924, 0.0], [0.0, 0.0, 29.019]], "sites_fractional": [["Mo", 0.2381, 0.6721, 0.0572], ["Se", 0.9069, 0.3383, 0.001], ["Se", 0.9058, 0.339, 0.1146], ["Mo", 0.4047, 0.0053, 0.0571], ["Se", 0.0713, 0.6719, 0.9997], ["Se", 0.0717, 0.6724, 0.1145], ["Mo", 0.2388, 0.1724, 0.0571], ["Se", 0.9054, 0.8399, 1.0], ["Se", 0.9057, 0.8392, 0.1146], ["Mo", 0.4061, 0.5071, 0.0567], ["Se", 0.0721, 0.1722, 0.0], ["Se", 0.0729, 0.1722, 0.1149], ["Mo", 0.5721, 0.8393, 0.0571], ["Se", 0.2385, 0.5056, 0.0], ["Se", 0.2399, 0.5064, 0.1145], ["Mo", 0.5715, 0.3393, 0.057], ["Se", 0.2383, 0.0055, 0.9997], ["Se", 0.238, 0.0052, 0.1143], ["Mo", 0.7388, 0.6734, 0.0573], ["Se", 0.4052, 0.3393, 0.9995], ["Se", 0.4051, 0.3412, 0.1137], ["Mo", 0.9056, 0.006, 0.0575], ["Se", 0.573, 0.6736, 0.9995], ["Se", 0.572, 0.673, 0.1144], ["Mo", 0.7386, 0.1717, 0.0574], ["Se", 0.4048, 0.8386, 0.9998], ["Se", 0.405, 0.8389, 0.1143], ["Mo", 0.9054, 0.5059, 0.0573], ["Se", 0.5719, 0.1721, 0.9999], ["Se", 0.5718, 0.1722, 0.114], ["Mo", 0.0717, 0.8389, 0.057], ["Se", 0.7384, 0.5066, 0.0004], ["Se", 0.7383, 0.5058, 0.1144], ["Mo", 0.0733, 0.3388, 0.0576], ["Se", 0.7392, 0.0059, 0.9999], ["Se", 0.7384, 0.0052, 0.1147], ["O", 0.1162, 0.1566, 0.5461], ["O", 0.0586, 0.6932, 0.4665], ["Si", 0.4181, 0.8571, 0.3359], ["Si", 0.5909, 0.3326, 0.3252], ["O", 0.8961, 0.5471, 0.5834], ["Si", 0.6588, 0.4235, 0.7848], ["O", 0.5205, 0.8115, 0.8257], ["Si", 0.2845, 0.9436, 0.3115], ["O", 0.562, 0.9761, 0.3181], ["O", 0.3984, 0.5398, 0.8481], ["O", 0.5054, 0.3363, 0.6691], ["Si", 0.3996, 0.8241, 0.4712], ["O", 0.0158, 0.9717, 0.2393], ["Si", 0.0942, 0.765, 0.6843], ["O", 0.3859, 0.3068, 0.4375], ["O", 0.9263, 0.1978, 0.7677], ["O", 0.1304, 0.4269, 0.5412], ["Si", 0.9017, 0.0273, 0.6615], ["O", 0.111, 0.5495, 0.6159], ["Si", 0.7407, 0.5126, 0.4009], ["Si", 0.7326, 0.7054, 0.6542], ["O", 0.6205, 0.7938, 0.5749], ["Si", 0.5236, 0.9376, 0.7981], ["O", 0.6967, 0.077, 0.6169], ["Si", 0.4873, 0.2615, 0.418], ["O", 0.676, 0.1385, 0.3917], ["O", 0.0635, 0.7594, 0.6296], ["O", 0.4097, 0.867, 0.7584], ["O", 0.8237, 0.931, 0.7689], ["O", 0.6956, 0.1865, 0.4822], ["O", 0.2428, 0.182, 0.2688], ["Si", 0.5975, 0.0999, 0.4408], ["O", 0.5002, 0.942, 0.6757], ["O", 0.6721, 0.2522, 0.315], ["O", 0.8909, 0.5385, 0.4047], ["O", 0.4041, 0.1985, 0.2021], ["O", 0.7572, 0.91, 0.2509], ["O", 0.3163, 0.7056, 0.4344], ["Si", 0.8239, 0.3938, 0.8523], ["O", 0.699, 0.5692, 0.8077], ["O", 0.4714, 0.1271, 0.4407], ["Si", 0.7575, 0.5447, 0.5722], ["O", 0.2961, 0.3741, 0.5057], ["O", 0.926, 0.1109, 0.6133], ["O", 0.8039, 0.0534, 0.6952], ["O", 0.6894, 0.4828, 0.3473], ["O", 0.9026, 0.9048, 0.5493], ["Si", 0.4053, 0.4369, 0.4656], ["O", 0.4935, 0.0266, 0.8337], ["O", 0.9366, 0.2238, 0.4756], ["O", 0.7083, 0.7804, 0.4918], ["O", 0.5151, 0.3366, 0.2788], ["O", 0.4488, 0.748, 0.3601], ["O", 0.9049, 0.085, 0.3965], ["O", 0.9504, 0.081, 0.8397], ["O", 0.5107, 0.3494, 0.7611], ["O", 0.0135, 0.0435, 0.4688], ["Si", 0.2353, 0.4906, 0.8409], ["Si", 0.1503, 0.8052, 0.505], ["O", 0.0447, 0.0818, 0.6872], ["O", 0.5443, 0.5135, 0.4935], ["Si", 0.541, 0.019, 0.6269], ["O", 0.1412, 0.7201, 0.5505], ["Si", 0.8259, 0.5194, 0.6985], ["O", 0.7827, 0.6322, 0.6901], ["O", 0.7558, 0.3961, 0.6608], ["O", 0.989, 0.612, 0.7023], ["O", 0.3494, 0.9377, 0.3627], ["O", 0.4217, 0.5535, 0.4293], ["Si", 0.8482, 0.2792, 0.5005], ["O", 0.1629, 0.5127, 0.8854], ["Si", 0.0523, 0.6428, 0.5951], ["Si", 0.2081, 0.5056, 0.5897], ["Si", 0.6752, 0.1227, 0.3361], ["O", 0.6796, 0.331, 0.8236], ["Si", 0.3854, 0.8181, 0.7056], ["O", 0.5304, 0.1552, 0.6267], ["O", 0.734, 0.6332, 0.4284], ["Si", 0.83, 0.6549, 0.8416], ["Si", 0.0391, 0.0083, 0.5209], ["O", 0.7666, 0.0184, 0.5364], ["O", 0.7712, 0.4463, 0.747], ["Si", 0.4702, 0.7764, 0.5678], ["O", 0.2758, 0.6013, 0.7986], ["Si", 0.19, 0.3204, 0.5473], ["O", 0.4722, 0.2476, 0.3626], ["O", 0.3787, 0.4386, 0.7098], ["O", 0.0241, 0.0929, 0.3187], ["Si", 0.1037, 0.0471, 0.2839], ["O", 0.6338, 0.3939, 0.5852], ["O", 0.1336, 0.288, 0.4215], ["O", 0.7783, 0.6, 0.5193], ["O", 0.2427, 0.7908, 0.689], ["Si", 0.6072, 0.3178, 0.6353], ["O", 0.0845, 0.0319, 0.7761], ["Si", 0.9437, 0.9602, 0.8053], ["Si", 0.8022, 0.0537, 0.7504], ["O", 0.6416, 0.3769, 0.4292], ["O", 0.9148, 0.815, 0.8259], ["Si", 0.3637, 0.6307, 0.3982], ["Si", 0.4648, 0.6027, 0.7101], ["O", 0.8556, 0.2624, 0.5561], ["Si", 0.7476, 0.8684, 0.5388], ["O", 0.3565, 0.6379, 0.5902], ["Si", 0.9967, 0.1564, 0.4416], ["O", 0.7351, 0.6489, 0.6033], ["O", 0.3049, 0.8152, 0.2941], ["O", 0.7844, 0.3779, 0.9064], ["O", 0.2868, 0.1685, 0.7185], ["O", 0.3049, 0.8815, 0.4882], ["O", 0.5174, 0.6468, 0.7628], ["Si", 0.9824, 0.5397, 0.4474], ["O", 0.8055, 0.1162, 0.3174], ["Si", 0.1141, 0.398, 0.3911], ["O", 0.5366, 0.9407, 0.4484], ["O", 0.8303, 0.8665, 0.6525], ["Si", 0.6933, 0.634, 0.4822], ["O", 0.4417, 0.7618, 0.5132], ["O", 0.0696, 0.4798, 0.4247], ["O", 0.8976, 0.4347, 0.4883], ["Si", 0.3887, 0.1996, 0.2571], ["Si", 0.9406, 0.1499, 0.3449], ["Si", 0.4171, 0.3198, 0.7148], ["O", 0.7878, 0.6629, 0.8942], ["O", 0.145, 0.9456, 0.3113], ["O", 0.46, 0.9047, 0.5874], ["O", 0.3905, 0.0723, 0.2811], ["Si", 0.9764, 0.2302, 0.821], ["O", 0.9014, 0.5581, 0.8406], ["Si", 0.4392, 0.6566, 0.8077], ["O", 0.2368, 0.3787, 0.6007], ["O", 0.3793, 0.6754, 0.6976], ["O", 0.5837, 0.663, 0.6721], ["O", 0.0144, 0.3127, 0.3498], ["O", 0.1172, 0.9243, 0.5156], ["Si", 0.1311, 0.0448, 0.7225], ["O", 0.0969, 0.8936, 0.7081], ["O", 0.1363, 0.3363, 0.8255], ["O", 0.6644, 0.0337, 0.7718], ["Si", 0.815, 0.1206, 0.5808], ["O", 0.8981, 0.3053, 0.8427], ["O", 0.2496, 0.5122, 0.3673], ["H", 0.9191, 0.9407, 0.2398], ["H", 0.4849, 0.2051, 0.1894], ["H", 0.684, 0.8242, 0.2604], ["H", 0.7564, 0.9757, 0.2718], ["H", 0.2088, 0.598, 0.901], ["H", 0.7612, 0.5845, 0.9133], ["H", 0.5435, 0.1236, 0.8306], ["H", 0.8292, 0.3457, 0.9267]]}, "definitions": "The barrier for holes is the channel's valence edge less the insulator's, and that for electrons is the insulator's conduction edge less the channel's. By our own rule, the glass's valence edge passes over one filled level for every 20 anions, which in oxides usually puts it 0.2 to 0.7 eV under the highest, and with nitrogen can put it further. Its conduction edge passes over up to as many empty levels that are spread over fewer than ten atoms.", "run_times": ["r²SCAN and HSE06 on the channel in our DFT code, 2 runs (3 to 12 atoms): 10 to 58 s each on 16 vCPUs (AMD EPYC).", "melt, quench and vibrations of the glass with PET-MAD, 6 runs (117 atoms): 2,438 to 2,602 s each on 4 vCPUs (AMD EPYC).", "r²SCAN relaxation of the glass in our DFT code, 6 runs (117 atoms): 114 to 294 s each on 16 vCPUs (AMD EPYC, Intel Xeon).", "levels of the glass in our DFT code, once with HSE06 and twice with dielectric-dependent PBE0, 6 runs (117 atoms): 205 to 374 s each on 16 vCPUs (AMD EPYC, Intel Xeon).", "melt and quench of the film with PET-MAD, 16 runs (150 atoms): 1,723 to 2,804 s each on 4 vCPUs (AMD EPYC).", "relaxation of the sheet on the film with PET-MAD and D3, 16 runs (186 atoms): 234 to 992 s each on 4 vCPUs (AMD EPYC, Intel Xeon).", "r²SCAN+rVV10 relaxation of the stack in our DFT code, 16 runs (186 atoms): 71 to 304 s each on 16 vCPUs (AMD EPYC, Intel Xeon)."]}